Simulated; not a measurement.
{"property": "core-level binding energies and their shifts (XPS)", "surface": "bare AlN(10-10)", "species": "TiCl4 (titanium tetrachloride), adsorbed whole. Its Ti is bonded to 2 N of the surface; 4 of its Cl are each bonded to 1 Al of the surface.", "structure_from": "r²SCAN+rVV10 in our DFT code relaxed it, after a search with a learned potential. It's the lowest structure found in which the adsorbate stays whole, and its reactions, which may lead lower, weren't searched for. In that functional it lies at -4.75 eV from the clean slab and the free adsorbate.", "series": ["Core levels after adsorption of compounds of Ti on bare AlN(10-10), changing the ligands", "Core levels after adsorption of the compounds MCl4 on bare AlN(10-10), changing the central atom M", "Core levels after adsorption of TiCl4 on the bare nonpolar faces of hexagonal semiconductors, changing the compound", "Core levels after adsorption of TiCl4 on AlN(10-10), changing how the surface is ended"], "slab": "The slab was cut from the bulk crystal, with 4 bilayers and a bare, relaxed back. The lowest 2 are held. Here its cell has 48 Al, 48 N, Ti and 4 Cl in all, on 0.93 nm², which makes 1.08 of the added species per nm².", "definition": "A binding energy is the energy that takes one electron out of that atom's core shell, with the other electrons relaxed and the nuclei held, as in the main line of an X-ray photoelectron spectrum (XPS). It counts from the clean face's vacuum level, with the substrate's own lines held where they are on the clean face, as spectra are aligned in practice. A measured spectrum counts from the sample's Fermi level, and so lies several eV lower, so it's the distances between the lines here, the substrate's included, that compare with one. A shift is this line less the other, so that a positive one is a higher binding energy. Its initial-state part is the change in the depth of the shell's Kohn–Sham level without a hole, and its final-state part is the rest, which is negative where the hole is better screened. Satellites, multiplets and vibrations are left out.", "method": "Plane-wave PAW DFT in VASP 6.6.1, in r²SCAN, HSE06 and PBEsol, all on that one structure, with a cutoff of 450 eV, real-space projectors, Gaussian smearing of 0.05 eV, the Γ point, and the Coulomb kernel cut off across the vacuum. The PAW files are Al_GW, N_GW, Ti_sv and Cl_GW. Each energy is the difference of two self-consistent total energies, with and without the hole (ΔSCF). The hole is spherical and has no spin, and the rest of the core is frozen. The runs have no spin. The electron leaves the slab. Our own classical correction turns the thin slab, with a hole in every cell, into a thick solid with one hole. It treats the hole as a charge in a layered dielectric (after Komsa and Pasquarello, Phys. Rev. Lett. 110, 095505, 2013), whose permittivity is the slab's own answer to a field in r²SCAN. With a hole the bands' fillings are held, with few or no empty bands, so VASP's warnings of too few bands and of their order are expected. The energy is minimised until a step gains under 3 meV, or for at most 16 steps (twice, if those still gain over 30), in PBEsol from the ground state's orbitals, and then in each other functional from the last one's. That aims at the state which grows out of the ground state, though where the hole pulls an empty level down, electrons can drift into it. Charges are Bader's, from critic2, and count the hole's own. They're only a rough guide to a shift, since a hole makes its atom's basin swell, and the border between two atoms of one element moves easily. So a species' gain of Bader electrons overstates what the hole draws from the slab, most of all where its atom is bonded to the surface. A bond here is a distance within about 0.4 Å of the sum of two covalent radii.", "scale": "The calculation gives only differences, so each functional is made to match one measured line of each element, which no shift depends on: Ti 2p3/2 at 453.8 eV from the Fermi level in titanium (as given by the X-Ray Data Booklet), with HSE06 made to match r²SCAN on TiCl4 gas instead; Cl 2p3/2 at 207.39 eV in HCl gas (as given by Beach, 1985); Al 2p3/2 at 72.7 eV from the Fermi level in aluminium (as given by Preobrajenski et al., 2021), with HSE06 made to match r²SCAN on AlCl3 gas instead; N 1s at 405.52 eV in NH3 gas (as given by Jana and Herbert, 2023). ", "known_errors": "Our lab check was on OH, water and small molecules on oxides, half of them on TiO₂. r²SCAN missed 14 measured shifts between two lines of one element in one sample by 0.30 eV on average, or 11% of their mean size (HSE06 by 0.31 eV and PBEsol by 0.29 eV), and by 1.1 at most, and had the right sign in 14 of the 14 of 0.2 eV or more. It missed 4 distances between lines of unlike elements by 0.34 eV on average, or 0.16% (HSE06 by 0.26 eV and PBEsol by 0.53 eV), and by 0.5 at most. That met our own marks. It had no case like this one, with such a species on this sort of substrate, so these values' errors may be larger. A transition metal's own line in a compound is less sure: r²SCAN missed 6 measured shifts of Ti, Cr, Fe and Co between gases by 0.45 eV on average, or 18% (HSE06 by 0.30 eV). The scale of Ti and Al is set in a metallic crystal, and carries over to other materials less well. On such scales r²SCAN's binding energies of gases were off from measurements by -0.1 to +0.1 eV for Sn, -1.2 to -0.3 eV for Ti, -1.1 to -0.3 eV for Cr, +0.3 to +0.4 eV for Fe and +0.2 to +0.9 eV for Co (at most 0.3%), and no other element was tested. A distance between such a line and another element's has that error too, and shifts between like compounds should be surer. On the molecules by which we chose the PAW files, r²SCAN's shifts differed on average from those of all-electron PySCF, whose whole core relaxes, by 0.09 eV for Ti (3%; 3 molecules; 0.10 eV in the final-state part alone), 0.09 eV for Cl (3%; 7 molecules; 0.03 eV in the final-state part alone), 0.15 eV for Al (6%; 6 molecules; 0.09 eV in the final-state part alone) and 0.04 eV for N (1%; 8 molecules; 0.02 eV in the final-state part alone). In tests on a few insulators and semiconductors, a line moved by 0.03 eV on average and 0.16 at most with the holes twice as far apart, at the same coverage (21 holes, in PBEsol); by 0.03 eV on average and 0.10 at most with a thicker slab (9 holes, in PBEsol); by 0.01 eV on average and 0.08 at most with a finer k-mesh (15 holes, in PBEsol); by 0.03 eV on average and 0.13 at most with a cutoff of 600 eV and exact projectors (9 holes, in r²SCAN). Between our thin slabs of one compound, the distance of the substrate's own lines from each other varies by up to about 0.4 eV (0.7 in SrTiO₃). No shift of a surface species from a free molecule was checked against measurements, and such a one also has the error of the face's vacuum level. The lines are for this coverage, and include the field of the species in the other cells. In three PBEsol tests outside metals, a quarter of the coverage moved a line by 0.14 to 0.37 eV, or 14 to 27% of the species' change to the vacuum level. A line also depends on its structure: bonds 0.02 Å shorter moved one molecule's Hf 4f by 0.22 eV.", "doubts_on_the_structure": ["It counts as whole, but has 4 Ti–Cl bonds stretched by over 18%, and so has gone part of the way to a reaction."], "substrate": {"about": "Its own lines are of a hole on one atom near the clean slab's middle, which is only 4 Å under its outermost atoms, moved by their initial-state shifts to the mean of that element's atoms there.", "binding_energy_eV": {"Al 2p3/2": {"r²SCAN": 77.53, "HSE06": 77.4, "PBEsol": 77.48}, "N 1s": {"r²SCAN": 401.11, "HSE06": 401.12, "PBEsol": 401.35}}, "electronic_permittivity_in_the_slab's_middle_in_r²SCAN": 4.3, "change_of_the_vacuum_level_from_the_clean_face's_in_r²SCAN_eV": 0.62}, "lines": [{"line": "Ti 2p3/2", "atom": "Ti1", "which_is": "Ti in TiCl4, bonded to 4 Cl, and to 2 N of the surface", "atoms_like_it_with_itself": 1, "bond_lengths_ang": {"Cl": [2.57, 2.57, 2.62, 2.62], "surface N": [1.94, 1.94]}, "height_over_the_clean_face's_outermost_heavy_atom_ang": 1.4, "rerun": "So r²SCAN and HSE06 were run again from r²SCAN's own ground state, which stops sooner, with less of that transfer, and those are the values here. Where a transfer is real, the first value may be the better one. PBEsol's correction for the images takes the new dipole too. At first r²SCAN gave 462.06 eV.", "doubt": "Its energy was slow to settle, probably as electrons drifted into a level that the hole pulls down. So every functional's value may include some or all of that transfer, and a measured line may be split, or lie higher. ", "binding_energy_eV": {"r²SCAN": 462.23, "HSE06": 462.28, "PBEsol": 461.86}, "shifts": [{"from": "free TiCl4's Ti bonded to 4 Cl", "eV": {"r²SCAN": -2.73, "HSE06": -2.68, "PBEsol": -2.69}, "initial-state_part_in_r²SCAN_eV": -0.43, "final-state_part_in_r²SCAN_eV": -2.3}], "in_r²SCAN": {"bader_charge_without_and_with_the_hole_e": [1.99, 1.67], "species'_gain_of_bader_electrons_with_the_hole": 0.94, "correction_for_the_hole's_images_already_included_eV": 3.28}}, {"line": "Cl 2p3/2", "atom": "Cl2", "which_is": "Cl in TiCl4, bonded to Ti, and to Al of the surface", "atoms_like_it_with_itself": 4, "bond_lengths_ang": {"Ti": [2.57], "surface Al": [2.32]}, "height_over_the_clean_face's_outermost_heavy_atom_ang": 2.1, "binding_energy_eV": {"r²SCAN": 204.05, "HSE06": 204.06, "PBEsol": 204.06}, "shifts": [{"from": "free TiCl4's Cl bonded to Ti", "eV": {"r²SCAN": -1.98, "HSE06": -2.01, "PBEsol": -1.97}, "initial-state_part_in_r²SCAN_eV": -0.85, "final-state_part_in_r²SCAN_eV": -1.13}], "in_r²SCAN": {"bader_charge_without_and_with_the_hole_e": [-0.76, -0.03], "species'_gain_of_bader_electrons_with_the_hole": 0.24, "range_of_the_like_atoms'_initial-state_shifts_from_this_one_eV": [0.0, 0.2], "correction_for_the_hole's_images_already_included_eV": 3.58}}, {"line": "Al 2p3/2", "atom": "Al3", "which_is": "surface Al bonded to 3 N, and to Cl of the species", "atoms_like_it_with_itself": 2, "bond_lengths_ang": {"N": [1.79, 1.89, 1.9], "species Cl": [2.32]}, "height_over_the_clean_face's_outermost_heavy_atom_ang": 0.0, "binding_energy_eV": {"r²SCAN": 78.0, "HSE06": 77.91, "PBEsol": 77.92}, "shifts": [{"from": "the substrate's own line", "eV": {"r²SCAN": 0.47, "HSE06": 0.51, "PBEsol": 0.43}, "initial-state_part_in_r²SCAN_eV": 0.36, "final-state_part_in_r²SCAN_eV": 0.11}], "in_r²SCAN": {"bader_charge_without_and_with_the_hole_e": [2.39, 2.62], "correction_for_the_hole's_images_already_included_eV": 3.36}}, {"line": "Al 2p3/2", "atom": "Al4", "which_is": "surface Al bonded to 3 N, and to Cl of the species", "atoms_like_it_with_itself": 2, "bond_lengths_ang": {"N": [1.84, 1.85, 1.94], "species Cl": [2.24]}, "height_over_the_clean_face's_outermost_heavy_atom_ang": 0.0, "binding_energy_eV": {"r²SCAN": 78.76, "HSE06": 78.69, "PBEsol": 78.61}, "shifts": [{"from": "the substrate's own line", "eV": {"r²SCAN": 1.23, "HSE06": 1.28, "PBEsol": 1.13}, "initial-state_part_in_r²SCAN_eV": 1.17, "final-state_part_in_r²SCAN_eV": 0.06}], "in_r²SCAN": {"bader_charge_without_and_with_the_hole_e": [2.4, 2.63], "correction_for_the_hole's_images_already_included_eV": 3.38}}, {"line": "N 1s", "atom": "N5", "which_is": "surface N bonded to 3 Al, and to Ti of the species", "atoms_like_it_with_itself": 2, "bond_lengths_ang": {"Al": [1.88, 1.94, 1.97], "species Ti": [1.94]}, "height_over_the_clean_face's_outermost_heavy_atom_ang": 0.0, "binding_energy_eV": {"r²SCAN": 401.49, "HSE06": 401.6, "PBEsol": 401.71}, "shifts": [{"from": "the substrate's own line", "eV": {"r²SCAN": 0.39, "HSE06": 0.48, "PBEsol": 0.35}, "initial-state_part_in_r²SCAN_eV": 0.77, "final-state_part_in_r²SCAN_eV": -0.38}], "in_r²SCAN": {"bader_charge_without_and_with_the_hole_e": [-2.0, -1.61], "correction_for_the_hole's_images_already_included_eV": 3.39}}], "agreement_of_the_functionals": {"shifts_whose_sign_they_agree_on": 5, "shifts_whose_sign_they_disagree_on": 0, "their_mean_span": "0.09 eV, or 7% of the shifts' mean size"}, "clean_face's_top_atoms'_binding_energies_in_r²SCAN_eV": ["N bonded to 3 Al, 0.0 Å deep: 400.17", "Al bonded to 3 N, 0.2 Å deep: 78.31", "Al bonded to 4 N, 0.8 Å deep: 77.14", "N bonded to 4 Al, 0.8 Å deep: 401.69"], "structure": {"about": "In Å, with z along the outward normal. The atoms with lines are numbered, and the rest of the species and the slab's nearest atoms follow.", "cell_ang": [[10.556, 0.0, 0.0], [-4.685, 8.773, 0.0], [0.0, 0.0, 22.0]], "atoms": ["Ti1 0.00 0.00 0.00", "Cl2 0.47 2.42 0.72", "Al3 -2.79 1.94 -1.33", "Al4 -0.38 -2.58 -1.35", "N5 -1.12 -0.79 -1.38", "Cl 2.27 -0.96 0.88", "Cl -0.47 -2.42 0.88", "Cl -2.28 0.96 0.72", "N -3.64 3.51 -1.37", "N -1.49 -3.79 -2.17", "N 1.26 -2.35 -2.19", "Al -0.25 0.46 -2.48", "N -3.80 0.58 -2.17", "N -1.11 2.07 -2.21", "N 1.28 0.49 -1.38", "Al -2.92 -1.08 -2.11", "Al 2.35 -1.12 -1.35", "Al -0.06 3.39 -1.33", "Al -2.52 4.73 -2.12", "Al -5.28 3.28 -2.11", "Al -1.77 -3.26 -4.01", "N 0.09 -0.17 -4.13", "Al 0.98 -1.85 -4.01", "Al -4.11 1.14 -4.00", "Al -1.41 2.64 -4.01", "N -2.64 -1.58 -3.96", "Al 5.03 0.48 -1.52", "Al -3.20 -3.91 -1.52", "N -3.99 -2.34 -1.35", "N -4.24 -5.29 -2.17", "N 3.98 -0.87 -2.17", "Al -3.35 -6.95 -2.11"]}, "run_times": ["the ground state of a slab in VASP, in PBEsol and then r²SCAN and then HSE06, with its answer to a field (101 atoms): 545 s on 16 vCPUs (Intel Xeon).", "a core hole of a slab in VASP, in PBEsol and then r²SCAN and then HSE06, 5 runs (101 atoms): 346 to 891 s each on 16 vCPUs (AMD EPYC, Intel Xeon).", "a core hole of a slab in VASP, in r²SCAN and then HSE06 (101 atoms): 608 s on 16 vCPUs (AMD EPYC)."]}